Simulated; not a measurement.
{"formula": "SrPdBi", "space_group": "Pnma", "property": "plasma frequency and Fermi velocity", "method": {"name": "r²SCAN+rVV10", "program": "The DFT code and BoltzTraP2 26.3.1", "known_error": "In our tests on 28 metals, its plasma frequencies missed the measured ones by 13% in the median and were mostly too high, most of all in the magnets Fe and FeSn, at 1.7 and 2.6 times the measured."}, "notes": ["BoltzTraP2 interpolated the bands from 780 irreducible k-points. The sums over the Fermi surface are at 300 K, without spin–orbit coupling. The plasma frequency is Drude's, unscreened. All electrons are taken to have one mean free path λ, which isn't calculated. Correlations that make electrons heavier are left out."], "caution": "The crystal's structure or ground state is in some doubt; see the notes after the results.", "values": {"plasma_frequency_eV": 3.23, "rms_fermi_velocity_1e5_m_per_s": 4.37, "resistivity_times_mean_free_path_1e-16_ohm_m2": 21.6, "lowest_plasma_frequency_eV": 2.56, "highest_plasma_frequency_eV": 4.0, "resistivity_times_mean_free_path_along_best_axis_1e-16_ohm_m2": 13.8, "resistivity_times_mean_free_path_along_worst_axis_1e-16_ohm_m2": 33.7}, "structure": {"cell": {"a": 7.855, "b": 4.838, "c": 8.201}, "sites": [["Sr", "4c", 0.0098, 0.25, 0.1997], ["Pd", "4c", 0.3126, 0.25, 0.9181], ["Bi", "4c", 0.19, 0.25, 0.5915]], "relaxed_in": "r²SCAN+rVV10", "starting_structure": "a calculated one from the Open Quantum Materials Database"}, "ground_state": {"method": "r²SCAN+rVV10", "program": "dft", "energy_above_hull_meV_per_atom": 0, "magnetic_order": "none"}, "notes_on_the_results": {"notes": ["The plasma frequency is 4.00 eV along b, 2.96 along c and 2.56 along a, with a root mean square of 3.23. On their own k-mesh, these sums have 0.54 states per eV and atom at the Fermi level.", "The resistivity times λ is 13.8 × 10⁻¹⁶ Ω m² along b, 27.2 along c and 33.7 along a, with a harmonic mean of 21.6.", "The remaining notes are on the crystal's structure and ground state.", "Learned potentials relaxed some other structures of this formula and put them higher, and DFT didn't calculate them, so one may still be lower."]}, "run_times": {"this_property": ["r²SCAN+rVV10 single point with band energies, 7 runs (12 atoms, 144 k-points): from 11 s (bands at 52 k-points) to 45 s (bands at 780 k-points) on 16 vCPUs (AMD EPYC), summing to 3.1 min.", "BoltzTraP2, band interpolation and Boltzmann transport, 4 runs (12 atoms, 6 bands): from 2 s (52 irreducible k-points) to 4 s (780 irreducible k-points) on 4 vCPUs, summing to 13 s.", "Together these used 50 vCPU-minutes."]}}